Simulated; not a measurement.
{"subject": "A step of wet etching: the Si–Ge bond of Si(GeH₃)(OH)₂–GeH₃, attacked in water by H₂O₂, as an oxidant, with 6 further water molecules", "context": "The cluster is a free molecule that stands for one site of SiGe, with no lattice to hold it. The etchant is met in peroxide baths. Clusters and etchants are crossed systematically, so this needn't be a workable etch, and one step's rate isn't a film's etch rate.", "cluster_smiles": "O[Si:1](O)([GeH3])[GeH3:2]", "etchant_smiles": "[OH:3][OH:4]", "numbered_atoms": "1 is the centre, 2 leaves it, and 3 or an atom like it attacks, and parts from 4. Protons on N, O, S and halogens are free to move, so the names are of the starting forms.", "total_charge": 0, "method": {"search": "A learned potential (OrbMol-v2), with a correction for the solvent that we fitted to DFT, searched at random for the complexes, intermediates and saddles, with protons passing directly or by way of the other molecules. It kept only paths on which the named etchant breaks the named bond, though a water may bind the centre too, and which leave the cluster's other bonds whole. So an attack by another of the molecules, on another bond or on a capping group may be faster. Most of that search ran on a quicker network that we taught to copy the potential, which then refined the lowest. All structures are closed shells, so no path by way of radicals, or of the solid's own electrons and holes, was searched.", "structures_and_vibrations": "B3LYP-D4 in PySCF, in a C-PCM continuum of water with SMD's radii (but at least 2 Å for metals), then converged the lowest candidates, followed each saddle downhill to both its ends by relaxations in short steps, and gave the vibrations, by differences of its forces. Its basis is def2-SVP on H to F, and def2-TZVP on heavier atoms without the main groups' f functions, with diffuse functions on N, chalcogens and halogens. Every structure, vibration and energy here is from DFT or beyond. ", "energies": "Final energies are single points by PySCF, in the def2-TZVPD basis with density fitting, in SMD's continuum of water at 25 °C, with SMD18's radii for Br and I and at least 2 Å for each metal. Elements past Kr have def2's scalar-relativistic core potentials, and there is no other relativity, no spin–orbit coupling and no counterpoise correction. The second continuum is C-PCM, with 1.2 times the van der Waals radii (1.32 Å for H, and at least 2.4 Å for metals) and no surface tensions. The values in a vacuum are on the same structures. There most ions with two or more negative charges don't bind their last electrons, which only the basis holds in. CCSD(T) is a composite estimate of its basis limit in a vacuum, with ωB97M-V's solvation energy added: Hartree–Fock in quadruple zeta, MP2's correlation extrapolated from triple and quadruple zeta (both by PySCF), and Psi4's DLPNO-CCSD(T) less its local MP2 in triple zeta, with its normal cut-offs, but for a tight one on pairs and looser ones on triples. The bases are jun-cc-pV(n+d)Z for H, B to F and Al to Cl, cc-pwCVnZ for the d block, and aug-cc-pwCVnZ less its highest diffuse shell for the heavier p block, with core potentials from Cu on. The d block's outer cores and the heavier p block's d shells are correlated, and other cores are frozen. On 14 small reactions of ours, the local approximation was 0.014 eV (0.6% of their mean size) from canonical CCSD(T) on average, and at most 0.04 eV (3%), and bound every complex a little too weakly.", "charges_and_bond_orders": "Charges, Wiberg's bond orders (both in intrinsic atomic orbitals) and frontier levels are ωB97M-V's in SMD. Atoms are numbered by their lines in that point's own structure, and angles are in degrees.", "free_energies": "A free energy adds to each method's energy the zero-point and thermal terms of a rigid rotor and harmonic oscillator, with Grimme's free-rotor entropy for soft modes, at 1 mol/L. Each state is the lowest arrangement that was found for it, with no symmetry number or entropy of conformers, so values are for one bond. Changes of conformer and of hydrogen bonds, the moves of protons away from an intermediate's centre or within the reactants' and products' complexes, and a metal's uptake of water are all taken to be fast.", "barriers_and_rates": "The barrier is the largest rise in free energy along the path, from the separate reactants, their complex, or any intermediate that is reached before that rise's top. B3LYP-D4, with estimated thermal terms, judges which minima off the path are so reached. But where such a minimum seemed deep enough to raise the barrier, and its way in lay within about 30 kJ/mol of that top, ωB97M-V at 25 °C settles it for all methods. Every method's barrier is along the path that is lowest by ωB97M-V, which needn't be its own lowest. Rates are Eyring's, with no tunnelling or recrossing. The continuum is that of pure water at 25 °C at every temperature, which is a rough stand-in for a hot or concentrated bath, and its own entropy is counted in the energy. Bringing molecules together costs a gas's entropy here, so a barrier from the separate reactants probably grows too fast with temperature, by roughly 15 kJ/mol in 100 K, and these rates give no reliable activation energy."}, "known_errors": "These calculations missed their check against measurements, in every method. On 31 measured rates of molecules in water, ωB97M-V's barriers are 13 kJ/mol (17%) off on average, which is over a hundredfold in rate. It orders 49 of 53 clearly different pairs of molecules' rates rightly, but its differences are about as far off as the measured ones are large. Against 19 etch rates of Si, Ge and their compounds, each taken as one site's barrier, it's 27 kJ/mol (30%) off, and orders only 16 of 21 clear pairs rightly, so it doesn't predict selectivities. Its 22 activation energies are 30 kJ/mol (51%) too low on average. No molecule tested an oxidation, fluoride's attack on Si, or any bond of Si or Ge but Si–O, and nothing tested HfO₂, ZrO₂, a low-k film or any III–V compound but AlN. For bonds of Ge, ωB97M-V rightly makes SiGe slower than Si in TMAH, but with a barrier 40 kJ/mol (46%) too high. That of Ge in H₂O₂ is 57 (83%) too high, which wrongly makes it slower than Si there, though it really etches far faster. In our oxidations by peroxides, ωB97M-V is on average 14 kJ/mol (about 12% of the barrier) above CCSD(T) at 100 highest saddles whose O–O is over 1.7 Å, by up to 49, but on average level with it at 292 shorter ones. So a barrier with a long O–O is probably too high, and its choice between two mechanisms with unlike O–O lengths is unreliable. The products' complex is the lowest oxidised form that was found, which may lie further steps beyond the last saddle. In our own tests, three new searches in place of the one, with an earlier and less thorough way of following them up, moved 102 barriers by 4 kJ/mol (6%) on average, 13 of them by over 10, and by at most 26. Converging and vibrating the structures again in a triple-zeta basis on every atom moved 21 smaller cases' barriers by 1.2 kJ/mol (1.4%) on average, and by at most 4. The forces leave out the grid's response. Adding it, on a finer grid, moved 34 structures' free energies by 0.3 kJ/mol on average (0.4% of a typical barrier), and by at most 3.", "separate_reactants": {"about": "The zero of every level is the cluster alone at 1 mol/L, and the etchant together with its waters at 1 mol/L, each in the continuum.", "cluster": {"centre": "Si2", "centre's_charge": 1.14, "centre's_neighbours": [{"atoms": "Si2–Ge5", "group": "GeH₃, which leaves", "length_ang": 2.399, "bond_order": 0.91, "charge": 0.15}, {"atoms": "Si2–O1", "group": "OH", "length_ang": 1.664, "bond_order": 0.75, "charge": -0.91, "hydrogen_bonds_accepted": 0, "angle_from_the_leaving_atom": 110}, {"atoms": "Si2–O3", "group": "OH", "length_ang": 1.664, "bond_order": 0.75, "charge": -0.91, "hydrogen_bonds_accepted": 0, "angle_from_the_leaving_atom": 110}, {"atoms": "Si2–Ge4", "group": "GeH₃", "length_ang": 2.386, "bond_order": 0.94, "charge": 0.19, "angle_from_the_leaving_atom": 115}], "highest_filled_eV": -9.09, "lowest_empty_eV": 0.843}, "etchant_with_its_waters": {"molecules": "H₂O₂ + 6 H₂O", "highest_filled_eV": -10.468}}, "mechanism": "oxidation in several steps", "lowest_path_found": [{"point": "the reactants' complex", "molecules": "Ge₂SiH₈O₂ + H₂O₂ + 6 H₂O", "free_energy_at_25_C_kJ_per_mol": {"ωB97M-V": 14.5, "PBE0-D3(BJ)": 7.2, "r²SCAN-D4": 6.4, "LC-ωPBE-D3(BJ)": 15.0, "ωB97M-V in C-PCM": 13.8}, "energy_without_thermal_terms_by_ωB97M-V_kJ_per_mol": -51.6, "centre": "Si2", "centre's_charge": 1.13, "centre's_neighbours": [{"atoms": "Si2–Ge5", "group": "GeH₃, which leaves", "length_ang": 2.395, "bond_order": 0.92, "charge": 0.17}, {"atoms": "Si2–O1", "group": "OH", "length_ang": 1.658, "bond_order": 0.75, "charge": -0.9, "hydrogen_bonds_accepted": 1, "angle_from_the_leaving_atom": 111}, {"atoms": "Si2–O3", "group": "OH", "length_ang": 1.657, "bond_order": 0.76, "charge": -0.89, "hydrogen_bonds_accepted": 1, "angle_from_the_leaving_atom": 105}, {"atoms": "Si2–Ge4", "group": "GeH₃", "length_ang": 2.397, "bond_order": 0.92, "charge": 0.17, "angle_from_the_leaving_atom": 114}]}, {"point": "saddle 1", "what": "Between the two ends of its descents, Si2–O6 forms and H22 moves from O6 to O8.", "unstable_mode_per_cm": "479i", "that_mode_mostly_changes": ["O6–H22", "O8–H22"], "free_energy_at_25_C_kJ_per_mol": {"ωB97M-V": 70.6, "PBE0-D3(BJ)": 67.5, "r²SCAN-D4": 54.3, "LC-ωPBE-D3(BJ)": 74.9, "ωB97M-V in C-PCM": 72.1}, "energy_without_thermal_terms_by_ωB97M-V_kJ_per_mol": 6.0, "centre": "Si2", "centre's_charge": 1.16, "centre's_neighbours": [{"atoms": "Si2–Ge5", "group": "GeH₃, which leaves", "length_ang": 2.407, "bond_order": 0.89, "charge": 0.14}, {"atoms": "Si2–O1", "group": "OH", "length_ang": 1.708, "bond_order": 0.67, "charge": -0.84, "hydrogen_bonds_accepted": 2, "angle_from_the_leaving_atom": 119}, {"atoms": "Si2–O3", "group": "OH", "length_ang": 1.747, "bond_order": 0.58, "charge": -0.95, "hydrogen_bonds_accepted": 0, "angle_from_the_leaving_atom": 97}, {"atoms": "Si2–Ge4", "group": "GeH₃", "length_ang": 2.413, "bond_order": 0.87, "charge": 0.14, "angle_from_the_leaving_atom": 122}, {"atoms": "Si2–O6", "group": "O(O)", "length_ang": 1.994, "bond_order": 0.37, "charge": -0.46, "hydrogen_bonds_accepted": 1, "angle_from_the_leaving_atom": 87}], "other_changing_bonds": [{"atoms": "O6–H22", "length_ang": 1.253, "bond_order": 0.38}, {"atoms": "O8–H22", "length_ang": 1.171, "bond_order": 0.46}]}, {"point": "intermediate 1", "what": "an adduct", "molecules": "Ge₂SiH₉O₄⁻ + H₃O⁺ + 5 H₂O", "free_energy_at_25_C_kJ_per_mol": {"ωB97M-V": 62.7, "PBE0-D3(BJ)": 57.4, "r²SCAN-D4": 42.2, "LC-ωPBE-D3(BJ)": 69.3, "ωB97M-V in C-PCM": 73.1}, "energy_without_thermal_terms_by_ωB97M-V_kJ_per_mol": -3.5, "centre": "Si2", "centre's_charge": 1.25, "centre's_neighbours": [{"atoms": "Si2–Ge5", "group": "GeH₃, which leaves", "length_ang": 2.432, "bond_order": 0.82, "charge": 0.1}, {"atoms": "Si2–O1", "group": "OH", "length_ang": 1.691, "bond_order": 0.69, "charge": -0.89, "hydrogen_bonds_accepted": 0, "angle_from_the_leaving_atom": 122}, {"atoms": "Si2–O3", "group": "OH", "length_ang": 1.7, "bond_order": 0.67, "charge": -0.87, "hydrogen_bonds_accepted": 1, "angle_from_the_leaving_atom": 121}, {"atoms": "Si2–Ge4", "group": "GeH₃", "length_ang": 2.502, "bond_order": 0.75, "charge": 0.02, "angle_from_the_leaving_atom": 93}, {"atoms": "Si2–O6", "group": "O(O)", "length_ang": 1.849, "bond_order": 0.45, "charge": -0.52, "hydrogen_bonds_accepted": 1, "angle_from_the_leaving_atom": 83}]}, {"point": "saddle 2", "what": "Between the two ends of its descents, Ge5–O6 forms, Si2–Ge5 breaks, O6–O7 breaks, H25 moves from O13 to O7 and H35 moves from O10 to O13.", "unstable_mode_per_cm": "449i", "that_mode_mostly_changes": ["O6–O7", "Ge5–O6"], "free_energy_at_25_C_kJ_per_mol": {"ωB97M-V": 81.6, "PBE0-D3(BJ)": 66.1, "r²SCAN-D4": 31.7, "LC-ωPBE-D3(BJ)": 101.4, "ωB97M-V in C-PCM": 90.8}, "energy_without_thermal_terms_by_ωB97M-V_kJ_per_mol": 20.6, "centre": "Si2", "centre's_charge": 1.32, "centre's_neighbours": [{"atoms": "Si2–Ge5", "group": "GeH₃, which leaves", "length_ang": 2.509, "bond_order": 0.66, "charge": 0.11}, {"atoms": "Si2–O1", "group": "OH", "length_ang": 1.682, "bond_order": 0.71, "charge": -0.91, "hydrogen_bonds_accepted": 0, "angle_from_the_leaving_atom": 125}, {"atoms": "Si2–O3", "group": "OH", "length_ang": 1.697, "bond_order": 0.66, "charge": -0.87, "hydrogen_bonds_accepted": 1, "angle_from_the_leaving_atom": 121}, {"atoms": "Si2–Ge4", "group": "GeH₃", "length_ang": 2.469, "bond_order": 0.76, "charge": 0.06, "angle_from_the_leaving_atom": 91}, {"atoms": "Si2–O6", "group": "O(O)", "length_ang": 1.757, "bond_order": 0.55, "charge": -0.56, "hydrogen_bonds_accepted": 1, "angle_from_the_leaving_atom": 73}], "other_changing_bonds": [{"atoms": "Ge5–O6", "length_ang": 2.603, "bond_order": 0.15}, {"atoms": "O6–O7", "length_ang": 1.633, "bond_order": 0.8}, {"atoms": "O10–H35", "length_ang": 1.025, "bond_order": 0.65}, {"atoms": "O13–H35", "length_ang": 1.55, "bond_order": 0.18}]}, {"point": "the products' complex", "molecules": "Ge₂SiH₈O₃ + 7 H₂O", "free_energy_at_25_C_kJ_per_mol": {"ωB97M-V": -456.3, "PBE0-D3(BJ)": -439.3, "r²SCAN-D4": -451.9, "LC-ωPBE-D3(BJ)": -449.7, "ωB97M-V in C-PCM": -451.7}, "energy_without_thermal_terms_by_ωB97M-V_kJ_per_mol": -524.2, "centre": "Si2", "centre's_charge": 1.54, "centre's_neighbours": [{"atoms": "Si2–Ge5", "group": "GeH₃(O), which leaves", "length_ang": 3.2, "bond_order": 0, "charge": 0.82}, {"atoms": "Si2–O1", "group": "OH", "length_ang": 1.642, "bond_order": 0.78, "charge": -0.9, "hydrogen_bonds_accepted": 1}, {"atoms": "Si2–O3", "group": "OH", "length_ang": 1.656, "bond_order": 0.72, "charge": -0.9, "hydrogen_bonds_accepted": 1}, {"atoms": "Si2–Ge4", "group": "GeH₃", "length_ang": 2.381, "bond_order": 0.89, "charge": 0.14}, {"atoms": "Si2–O6", "group": "O(Ge)", "length_ang": 1.635, "bond_order": 0.76, "charge": -0.96, "hydrogen_bonds_accepted": 1}]}], "barrier": {"at_25_C_kJ_per_mol": {"ωB97M-V": 81.6, "PBE0-D3(BJ)": 67.5, "r²SCAN-D4": 54.3, "LC-ωPBE-D3(BJ)": 101.4, "ωB97M-V in C-PCM": 90.8}, "range_over_the_methods_kJ_per_mol": 47.1, "that_range_as_percent_of_ωB97M-V's_barrier": 58, "by_ωB97M-V_it_runs": "from the separate reactants to saddle 2", "its_parts_by_ωB97M-V_kJ_per_mol": {"energy_in_a_vacuum": 18.0, "the_continuum": 2.6, "zero_point_energy": 1.6, "thermal_enthalpy": -2.9, "minus_T_times_entropy": 62.3}, "the_same_rise_by_the_structures'_B3LYP-D4_kJ_per_mol": 71.6}, "rates": [{"celsius": 25, "barrier_by_ωB97M-V_kJ_per_mol": 81.6, "log10_of_the_rate_per_second_with_1_mol_per_L_of_etchant": {"ωB97M-V": -1.5, "PBE0-D3(BJ)": 1.0, "r²SCAN-D4": 3.3, "LC-ωPBE-D3(BJ)": -5.0, "ωB97M-V in C-PCM": -3.1}, "log10_of_the_dilute_rate_constant_from_the_separate_reactants_by_ωB97M-V_L_per_mol_s": -1.5}, {"celsius": 80, "barrier_by_ωB97M-V_kJ_per_mol": 93.3, "log10_of_the_rate_per_second_with_1_mol_per_L_of_etchant": {"ωB97M-V": -0.9, "PBE0-D3(BJ)": 1.1, "r²SCAN-D4": 3.0, "LC-ωPBE-D3(BJ)": -3.9, "ωB97M-V in C-PCM": -2.3}}], "net_reaction": {"about": "That bond's reaction with the neutral reagent, between separate molecules in the continuum with no explicit water, each at 1 mol/L but for water, which is pure. The path's own products may differ from these, as by taking up water. Against eight measured equilibria, ωB97M-V's net reactions are 28 kJ/mol (109%) too favourable for the four in which HF replaces a borate's OH, and 6 (47%) off on average for the rest.", "smiles": "OO + O[Si](O)([GeH3])[GeH3] >> O + O[Si](O)([GeH3])[O][GeH3]", "free_energy_at_25_C_kJ_per_mol": {"ωB97M-V": -470.1, "PBE0-D3(BJ)": -449.2, "r²SCAN-D4": -461.9, "LC-ωPBE-D3(BJ)": -463.4, "CCSD(T)": -476.9, "ωB97M-V in C-PCM": -467.3}, "energy_without_thermal_terms_by_ωB97M-V_kJ_per_mol": -485.3}, "other_saddles_or_held_points": {"about": "These are the structures' own B3LYP-D4 energies, with no thermal terms, above the reactants' complex. None is on the paths above.", "list": [{"between": ["intermediate 1", "an adduct"], "is_a_saddle": true, "energy_kJ_per_mol": 76.3, "changing_bonds_ang": ["O–H 1.20", "O–H 1.22"]}, {"between": ["the products' complex", "an adduct"], "is_a_saddle": true, "energy_kJ_per_mol": 91.3, "changing_bonds_ang": ["Si–Ge 2.55", "O–H 1.03", "Ge–O 2.54", "O–O 1.67", "O–H 1.52"]}]}, "starts_in_the_search": 8182, "series": ["Si–GeH₃, with OH or GeH₃ on the centre, in which what changes is the number of GeH₃ groups on the centre", "Si(GeH₃)–GeH₃, with H or OH on the centre, in which what changes is the number of OH groups on the centre", "Si(GeH₃)–GeH₃, with OH or F on the centre, in which what changes is the number of F groups on the centre", "M(OH)₂ with two M′H₃ groups, one of which leaves, in which what changes is the elements M and M′", "Si(GeH₃)(OH)₂–GeH₃ with each etchant"], "structures_ang": {"the separate cluster": ["O -1.335 -1.035 1.150", "Si -0.541 0.064 0.185", "O -1.574 1.255 -0.349", "Ge 1.015 1.164 1.622", "Ge 0.428 -1.064 -1.697", "H -1.884 -1.717 0.731", "H -2.167 1.060 -1.092", "H 0.290 1.842 2.804", "H 2.030 0.153 2.190", "H 1.793 2.245 0.845", "H 1.190 -0.071 -2.600", "H 1.421 -2.152 -1.238", "H -0.665 -1.744 -2.552"], "the reactants' complex": ["O 1.233 -1.070 -0.664", "Si 1.647 0.497 -1.014", "O 0.690 1.555 -0.171", "Ge 1.315 0.727 -3.376", "Ge 3.876 0.975 -0.281", "O 0.523 1.000 3.099", "O 0.993 2.184 2.424", "O -2.127 -1.668 1.689", "O -0.578 -2.380 -2.235", "O -2.097 0.918 2.531", "O -2.614 -1.168 -0.940", "O -1.928 1.422 -0.228", "O 0.644 -1.529 1.864", "H 1.045 -1.288 0.302", "H -0.315 1.499 -0.259", "H 1.826 2.096 -3.874", "H 2.067 -0.371 -4.159", "H -0.184 0.621 -3.734", "H 4.903 0.125 -1.059", "H 4.237 2.461 -0.495", "H 4.042 0.657 1.222", "H -2.228 -0.049 2.357", "H 0.930 1.937 1.460", "H -2.382 -1.583 0.735", "H -2.652 -2.398 2.049", "H -0.451 -2.051 -3.138", "H 0.133 -1.945 -1.703", "H -0.468 1.050 2.990", "H -2.800 1.184 3.144", "H -1.929 -1.632 -1.493", "H -3.470 -1.363 -1.350", "H -2.091 1.377 0.740", "H -2.199 0.532 -0.557", "H -0.331 -1.669 1.833", "H 0.740 -0.650 2.292"], "saddle 1": ["O 1.037 1.656 -0.632", "Si -0.609 2.079 -0.792", "O -0.173 3.570 -1.591", "Ge -1.818 1.189 -2.682", "Ge -1.744 3.090 1.074", "O -1.023 0.310 0.030", "O -0.775 0.158 1.449", "O -0.305 -1.716 -1.087", "O 2.757 -2.104 0.593", "O 1.871 0.309 1.615", "O 0.365 -3.468 0.798", "O 2.038 -0.734 -1.747", "O -1.407 -2.333 2.463", "H 1.614 2.375 -0.934", "H -0.913 4.167 -1.775", "H -0.834 0.865 -3.835", "H -2.685 -0.072 -2.466", "H -2.765 2.287 -3.228", "H -2.307 4.476 0.658", "H -0.799 3.369 2.269", "H -2.942 2.286 1.629", "H -0.667 -0.760 -0.515", "H 0.227 0.157 1.536", "H -0.092 -2.433 -0.419", "H 0.586 -1.428 -1.462", "H 3.540 -2.579 0.907", "H 1.991 -2.712 0.724", "H 1.805 0.863 0.807", "H 2.257 -0.543 1.307", "H -0.266 -3.175 1.510", "H 0.211 -4.416 0.662", "H 1.775 0.148 -1.399", "H 2.490 -1.174 -0.995", "H -1.192 -2.286 3.407", "H -1.250 -1.420 2.119"], "intermediate 1": ["O -2.472 -0.789 2.051", "Si -1.648 -0.030 0.785", "O -0.030 0.397 1.086", "Ge -2.344 2.298 1.381", "Ge -2.599 0.134 -1.448", "O -1.196 -1.727 0.206", "O -0.738 -2.653 1.260", "O 1.122 2.066 -0.733", "O 3.625 0.989 -0.333", "O 2.843 -1.623 -0.176", "O 0.773 0.409 -2.857", "O 0.739 -1.799 -1.529", "O 1.813 -2.232 2.268", "H -2.810 -0.221 2.757", "H 0.622 -0.310 0.945", "H -2.193 2.685 2.887", "H -1.532 3.399 0.633", "H -3.827 2.658 1.059", "H -2.226 -0.919 -2.521", "H -2.278 1.523 -2.058", "H -4.144 0.087 -1.313", "H 0.637 1.589 -0.015", "H -1.409 -2.472 1.952", "H 0.855 2.996 -0.671", "H 0.881 -2.358 1.970", "H 2.790 1.482 -0.513", "H 3.150 -0.681 -0.213", "H 1.628 -1.736 -0.963", "H 4.184 1.144 -1.110", "H 0.840 1.110 -2.160", "H -0.047 0.596 -3.338", "H -0.039 -1.788 -0.870", "H 0.692 -0.936 -2.080", "H 1.777 -1.496 2.898", "H 2.561 -1.790 0.759"], "saddle 2": ["O -2.428 -0.358 2.342", "Si -1.658 0.094 0.917", "O -0.025 0.501 1.132", "Ge -2.386 2.441 1.150", "Ge -2.663 -0.026 -1.379", "O -1.408 -1.542 0.325", "O -0.812 -2.563 1.451", "O 1.252 2.146 -0.591", "O 3.608 0.864 -0.166", "O 2.758 -1.570 -0.155", "O 0.660 0.703 -2.852", "O 0.667 -1.692 -1.549", "O 1.788 -2.271 2.117", "H -2.337 -1.307 2.534", "H 0.603 -0.234 1.037", "H -2.139 3.043 2.566", "H -1.674 3.419 0.173", "H -3.902 2.663 0.886", "H -2.339 -1.130 -2.415", "H -2.371 1.328 -2.084", "H -4.200 -0.070 -1.162", "H 0.712 1.666 0.088", "H -1.036 -3.400 1.011", "H 1.086 3.091 -0.456", "H 0.827 -2.390 1.892", "H 2.817 1.434 -0.348", "H 3.103 -0.606 -0.158", "H 1.899 -1.612 -0.760", "H 4.221 1.026 -0.899", "H 0.830 1.321 -2.101", "H -0.224 0.939 -3.173", "H -0.087 -1.672 -0.914", "H 0.606 -0.840 -2.055", "H 1.811 -1.590 2.807", "H 2.439 -1.805 0.789"], "the products' complex": ["O -0.718 -0.765 1.667", "Si -1.281 0.174 0.443", "O -0.135 1.279 -0.013", "Ge -3.243 1.257 1.250", "Ge -2.154 -0.394 -2.583", "O -1.575 -0.743 -0.878", "O 1.498 -2.094 1.156", "O 1.827 0.669 -1.828", "O 0.268 -2.910 -1.173", "O 1.474 -1.611 -3.300", "O 1.550 1.994 1.974", "O 0.134 0.675 3.894", "O 3.124 0.085 0.613", "H 0.132 -1.292 1.514", "H 0.449 1.652 0.699", "H -2.928 2.086 2.514", "H -3.819 2.219 0.189", "H -4.345 0.241 1.614", "H -1.179 0.628 -3.181", "H -3.580 0.157 -2.444", "H -2.094 -1.760 -3.270", "H 1.046 0.919 -1.276", "H 1.205 -2.453 0.283", "H 2.073 1.474 -2.310", "H 2.823 0.285 -0.300", "H -0.461 -2.274 -1.023", "H 0.729 -2.534 -1.961", "H 1.581 -0.745 -2.834", "H 0.787 -1.453 -3.965", "H 1.789 2.910 2.180", "H 1.091 1.635 2.776", "H -0.271 0.111 3.196", "H -0.606 1.172 4.275", "H 2.132 -1.365 0.946", "H 2.679 0.772 1.155"]}, "run_times": ["search by a learned potential (OrbMol-v2) plus a model of solvation (35 atoms): 1,001 s on 32 vCPUs (Intel Xeon).", "convergence of saddles, with the descents to their ends, by B3LYP-D4 in C-PCM water, in PySCF, 4 runs (35 atoms): 1,227 to 1,900 s each on 16 vCPUs (AMD EPYC, Intel Xeon).", "relaxation of the lowest candidates by B3LYP-D4 in C-PCM water, in PySCF, 4 runs (35 atoms): 59 to 888 s each on 16 vCPUs (AMD EPYC, Intel Xeon).", "vibrations by B3LYP-D4 in C-PCM water, in PySCF, 5 runs (35 atoms): 1,212 to 2,409 s each on 32 vCPUs (AMD EPYC, Intel Xeon).", "def2-TZVPD single points in PySCF, in four functionals in SMD water, and in ωB97M-V also in C-PCM and a vacuum, 7 runs (35 atoms): 1,210 to 1,784 s each on 8 vCPUs (AMD EPYC, Intel Xeon).", "search by a learned potential (OrbMol-v2) plus a model of solvation, 3 runs (13 to 22 atoms): 92 to 848 s each on 16 vCPUs (AMD EPYC, Intel Xeon).", "relaxation of the lowest candidates by B3LYP-D4 in C-PCM water, in PySCF, 4 runs (3 to 14 atoms): 17 to 197 s each on 4 vCPUs (AMD EPYC).", "vibrations by B3LYP-D4 in C-PCM water, in PySCF, 3 runs (13 to 22 atoms): 135 to 332 s each on 16 vCPUs (AMD EPYC, Intel Xeon).", "relaxation of the lowest candidates by B3LYP-D4 in C-PCM water, in PySCF (22 atoms): 221 s on 8 vCPUs (AMD EPYC).", "search by a learned potential (OrbMol-v2) plus a model of solvation, 2 runs (3 to 4 atoms): 10 to 60 s each on 4 vCPUs (AMD EPYC).", "vibrations by B3LYP-D4 in C-PCM water, in PySCF, 2 runs (3 to 4 atoms): 7 to 13 s each on 4 vCPUs (AMD EPYC).", "def2-TZVPD single points in PySCF, in four functionals in SMD water, and in ωB97M-V also in C-PCM and a vacuum, 5 runs (3 to 22 atoms): 18 to 386 s each on 4 vCPUs (AMD EPYC, Intel Xeon)."]}